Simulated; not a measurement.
{"formula": "RbAg2F3", "space_group": "Pmmn", "property": "relaxed structure and formation energy", "method": {"name": "r²SCAN", "program": "dft", "known_error": "On oxides and halides in our tests, it missed measured formation enthalpies by 0.07 eV per atom and volumes by 1% on average. Its competing phases and elements may have used any of our builds. Put on one zero, their energies agreed within 0.13 meV per atom in nine of ten, but about one magnetic run in fifty ended in another state."}, "notes": ["DFT took every step of the relaxation. No distortion of lower symmetry was looked for, except any that an order of spins or orbitals brings, so the crystal may be unstable against one.", "The hull is built from a list of measured and predicted phases of these elements, in the same method. Most of those were relaxed by a learned potential and then loosely by DFT, which in a few left the potential's cell as it was.", "In our tests the cohesive energies of 22 transition metals missed by 0.4 eV per atom on average, and a compound carries its elements' errors in proportion.", "A label such as F1 counts that element's sites, in the structure's order.", "The formation energy is relative to bcc Rb, fcc Ag and F₂ molecules.", "Our list of phases has no other structure of this formula, so none was compared.", "r²SCAN puts Cu's and Ag's filled d levels too high, so such a compound's gap is typically 1 to 2 eV too narrow, and can close."], "structure": {"origin_choice": 2, "cell": {"a": 3.467, "b": 12.597, "c": 4.73}, "sites": [["Rb", "2a", 0.25, 0.25, 0.2155], ["Ag", "4e", 0.25, 0.5656, 0.2802], ["F", "2b", 0.25, 0.75, 0.2867], ["F", "4e", 0.25, 0.5718, 0.782]], "relaxed_in": "r²SCAN", "before_relaxation": {"source": "a calculated one from the Alexandria database", "space_group": "Pmmn", "origin_choice": 2, "cell": {"a": 3.63, "b": 12.728, "c": 4.84}, "sites": [["Rb", "2a", 0.25, 0.25, 0.2307], ["Ag", "4e", 0.25, 0.5652, 0.2667], ["F", "2b", 0.25, 0.75, 0.2712], ["F", "4e", 0.25, 0.5706, 0.7676]]}}, "values": {"formation_energy_eV_per_atom": -1.717, "energy_above_hull_meV_per_atom": 33, "cohesive_energy_eV_per_atom": 3.24, "band_gap_eV": 0.72, "gap_is_direct": false, "least_direct_gap_eV": 1.8, "density_g_per_cm3": 5.76, "volume_Å3_per_atom": 17.21, "magnetic_order": "none", "dimensions_of_bonding": 3, "is_polar": false, "nearest_neighbours_Å": {"Ag–F": 2.32, "Rb–F": 2.84}, "neighbours": {"Rb": "8 F (4 at 2.84, 2 at 2.92 and 2 at 2.94 Å) [RbF₈ cube]", "Ag": "5 F at 2.32 to 2.47 Å and 2 Ag at 3.17 Å", "F1": "2 Ag at 2.32 Å (178° apart) and 4 Rb (2 at 2.92 and 2 at 2.94 Å)", "F2": "4 Ag (1 at 2.36, 1 at 2.37 and 2 at 2.47 Å) and 2 Rb at 2.84 Å"}, "shortest_distances_of_other_pairs_Å": {"Rb–Rb": 3.47, "Rb–Ag": 3.73}, "lowest_mixture_of_other_formulas": [{"formula": "RbAgF3", "space_group": "I4/mcm", "share_of_atoms": 0.556, "formation_energy_eV_per_atom": -2.067, "structure_is_from": "the Materials Project"}, {"formula": "Ag2F", "space_group": "P-3m1", "share_of_atoms": 0.333, "formation_energy_eV_per_atom": -0.847, "structure_is_from": "the Materials Project"}, {"formula": "RbF", "space_group": "Fm-3m", "share_of_atoms": 0.111, "formation_energy_eV_per_atom": -2.87, "structure_is_from": "the Materials Project"}], "energy_above_that_mixture_meV_per_atom": 33}, "notes_on_the_results": {"notes": ["Through its 5 F, Ag shares edges with 4 Ag, and corners with 5 Ag (Ag–F–Ag 89 to 178°). That count leaves out Rb.", "No lower state came from starting with parallel or opposed spins.", "The band gap is indirect, from a point near k = (0.38, 0, 0.5) to Γ. The least direct gap lies at Γ. Here k is in the reciprocal axes of the conventional cell."]}, "run_times": {"relaxation_and_ground_state": ["The learned potential PET-MAD, first guess at the structure, which DFT may not use (12 atoms): 8 s on 4 vCPUs (AMD EPYC).", "r²SCAN single point, 14 runs: from 4 s (12 atoms, 60 k-points, light settings) to 20 s (12 atoms, 192 k-points) on 4 vCPUs, summing to 3.0 min.", "r²SCAN single point (12 atoms, 192 k-points): 2 s on one H100 GPU.", "r²SCAN relaxation, 3 runs (12 atoms): from 10 s (40 k-points, 5 steps) to 40 s (84 k-points, 11 steps) on 4 vCPUs (Intel Xeon), summing to 63 s.", "r²SCAN single point with band energies (12 atoms, 112 k-points, bands at 139 k-points): 12 s on 16 vCPUs (Intel Xeon).", "r²SCAN single point with band energies (12 atoms, 112 k-points, bands at 11 k-points): 10 s on 4 vCPUs (Intel Xeon).", "Together these used 21 vCPU-minutes and 2 s of an H100."]}}